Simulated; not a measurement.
{"formula": "C7H6N4O2", "space_group": "P2_1/c", "property": "Bader charges", "method": {"name": "r²SCAN+rVV10, with Bader's analysis of the density", "program": "our DFT code", "known_error": "In our tests on over 100 crystals, our DFT code's and VASP's mean charges of an element differed by 0.01 e in the median, and by about 0.3 e at most, in perchlorates, where our DFT code's match a calculation with all the electrons."}, "notes": ["Sites are numbered by element in the order of the structure's list, and are given only where an element's atoms differ by 0.05 e or more.", "A Bader charge is not an oxidation state: in a salt it's usually smaller, and in an alloy it also counts how the atoms share the space.", "Our own script averages the atoms' charges, and gives any maximum of the density on a bond between two like atoms of a non-metal or metalloid to those atoms.", "The remaining notes are on the crystal's structure and ground state.", "In a crystal of molecules, the gap in r²SCAN+rVV10 was typically 35 to 45% narrower than by G₀W₀ in our tests."], "structure": {"cell": {"a": 4.726, "b": 9.4, "c": 15.315, "beta": 92.56}, "sites": [["C", "4e", 0.0405, 0.2268, 0.2373], ["C", "4e", 0.0693, 0.1332, 0.1672], ["C", "4e", 0.2931, 0.7417, 0.4079], ["C", "4e", 0.3174, 0.1483, 0.5118], ["C", "4e", 0.3231, 0.6646, 0.8373], ["C", "4e", 0.4343, 0.6617, 0.5589], ["C", "4e", 0.4575, 0.0543, 0.6582], ["H", "4e", 0.1293, 0.5154, 0.0744], ["H", "4e", 0.1761, 0.2173, 0.296], ["H", "4e", 0.2281, 0.0501, 0.1718], ["H", "4e", 0.2577, 0.5908, 0.5439], ["H", "4e", 0.3714, 0.1017, 0.9273], ["H", "4e", 0.3885, 0.7272, 0.6153], ["O", "4e", 0.157, 0.1391, 0.4464], ["O", "4e", 0.4171, 0.5337, 0.2146], ["N", "4e", 0.0951, 0.6404, 0.4053], ["N", "4e", 0.155, 0.6726, 0.7652], ["N", "4e", 0.2907, 0.0582, 0.5816], ["N", "4e", 0.4692, 0.747, 0.9824]], "relaxed_in": "r²SCAN+rVV10", "starting_structure": "a measured one from the Crystallography Open Database"}, "values": {"mean_charges_e": {"C": 0.94, "H": 0.18, "O": -1.23, "N": -1.29}, "charges_of_unlike_sites_e": {"C1": 0.6, "C2": 0.58, "C3": 1.01, "C4": 1.97, "C5": 0.6, "C6": 0.28, "C7": 1.51, "H1": 0.53, "H2": 0.12, "H3": 0.14, "H4": 0.1, "H5": 0.08, "H6": 0.09, "N1": -1.27, "N2": -1.24, "N3": -1.34, "N4": -1.3}, "mean_basin_volumes_Å3": {"C": 7.2, "H": 5.3, "O": 16.9, "N": 13.5}}, "ground_state": {"method": "r²SCAN+rVV10", "program": "our DFT code", "energy_above_hull_meV_per_atom": 180, "magnetic_order": "none"}, "notes_on_the_results": {"notes": ["The remaining notes are on the crystal's structure and ground state.", "Its volume ends 6% smaller than in the measured structure from which it began. The calculation leaves out thermal and zero-point expansion."]}, "run_times": {"this_property": ["Our DFT code, r²SCAN+rVV10 single point with Bader charges (76 atoms, 60 k-points): 66 s on 16 vCPUs (Intel Xeon)."]}}